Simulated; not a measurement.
{"formula": "CaZrO3", "space_group": "R-3c", "property": "effective masses", "method": {"name": "r²SCAN without spin–orbit coupling or phonons, as the bare bands' conductivity masses, averaged over each edge's carriers at 300 K", "program": "Our DFT code and BoltzTraP2 26.3.1", "known_error": "In our tests against HSE06 with spin–orbit coupling, r²SCAN's mean masses were 8% off for the electrons of 12 semiconductors and 13% off for the holes of nine, which were mostly too light."}, "notes": ["A carrier's mass is the harmonic mean over directions.", "The distance to the next band is the least at one k-point, among the states within 0.1 eV of the edge.", "The remaining notes are on the crystal's structure and ground state.", "The gap in r²SCAN is typically 20 to 30% too narrow, by our tests."], "structure": {"cell": {"a": 5.706, "c": 13.996}, "sites": [["Ca", "6a", 0, 0, 0.25], ["Zr", "6b", 0, 0, 0], ["O", "18e", 0.4031, 0, 0.25]], "relaxed_in": "r²SCAN", "starting_structure": "a calculated one from the Open Quantum Materials Database"}, "values": {"electron_mass_mₑ": 0.87, "electron_masses_by_direction_mₑ": {"in the ab plane": 0.83, "along c": 0.96}, "electron_density_of_states_mass_mₑ": 0.81, "effective_density_of_conduction_states_at_300_K_per_cm3": 1.8e+19, "conduction_bottom_at": "Γ", "distance_to_the_next_conduction_band_eV": 0.14, "hole_mass_mₑ": 2.0, "hole_masses_by_direction_mₑ": {"in the ab plane": 2.4, "along c": 1.5}, "hole_density_of_states_mass_mₑ": 2.1, "effective_density_of_valence_states_at_300_K_per_cm3": 7.5e+19, "valence_top_at": "Γ", "distance_to_the_next_valence_band_eV": 0.18}, "ground_state": {"method": "r²SCAN", "program": "our DFT code", "energy_above_hull_meV_per_atom": 35, "magnetic_order": "none"}, "repeats": [{"of": "a calculation of effective masses", "report": ["Carrier masses, on the structure that our DFT code relaxed, by BoltzTraP2 on VASP's bands in r²SCAN without spin–orbit coupling, whose gap is 4.46 eV. They are averaged over the carriers in all of a band edge's valleys at 300 K, with one relaxation time.", "Electrons, whose edge lies at Γ: 0.83 mₑ in the ab plane and 0.96 along c, with a harmonic mean of 0.87. Their density-of-states mass, with all bands and valleys, is 0.81 mₑ. At the edge's own wavevector, the next band lies 0.17 eV higher. Among the states within 0.1 eV of the edge, that vertical distance falls to about 0.14 eV.", "Holes, whose edge lies at Γ: 2.45 mₑ in the ab plane and 1.53 along c, with a harmonic mean of 2.04. Their density-of-states mass, with all bands and valleys, is 2.12 mₑ. At the edge's own wavevector, the next band lies 0.33 eV lower. Among the states within 0.1 eV of the edge, that vertical distance falls to about 0.17 eV.", "Each run chooses its own uniform k-mesh, which here has 432 points, so part of any difference from another run may be the mesh's."], "run_times": {"this_calculation": ["BoltzTraP2, band interpolation and Boltzmann transport (10 atoms, 10 bands, 569 irreducible k-points): 31 s on 4 vCPUs (AMD EPYC)."]}}], "notes_on_the_results": {"notes": ["The remaining notes are on the crystal's structure and ground state.", "The crystal lies 35 meV per atom above another structure of this formula, a measured one (COD 1532747) in space group Pnma."]}, "run_times": {"this_property": ["Our DFT code, r²SCAN single point with band energies, 2 runs (10 atoms, 4×4×4 k-mesh): 7 s (bands at 11 k-points) and 10 s (bands at 49 k-points) on 4 vCPUs (AMD EPYC).", "Our DFT code, r²SCAN single point with band energies, 4 runs (10 atoms, 4×4×4 k-mesh): from 4 s (bands at 320 k-points) to 17 s (bands at 258 k-points) on 16 vCPUs (AMD EPYC), summing to 42 s.", "BoltzTraP2, band interpolation and Boltzmann transport (10 atoms, 10 bands, 571 irreducible k-points): 26 s on 4 vCPUs (AMD EPYC).", "Together these used 14 vCPU-minutes."]}}